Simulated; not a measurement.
{"formula": "Bi2SiO5", "space_group": "Cmc2_1", "property": "surface energy and band edges", "of": {"face": "(1 1 0)", "termination": "Bi, with O at 0.16 Å beneath it as cut"}, "method": {"name": "r²SCAN on a slab, with HSE06 for the band edges that are marked so", "program": "dft", "known_error": "In our tests on ten faces, ionisation energies were on average 0.4 eV off in HSE06 and 0.8 in r²SCAN, and up to 1.1 and 1.7 too low (MgO), and seven faces' affinities 0.3 and 0.4 eV off on average, and up to 0.9 and 1.2; the surface energy is untested."}, "notes": ["The band edges are the crystal's own, and leave out the face's states in the gap.", "The cut breaks 18.5 Bi–O (2.16 to 2.48 Å) bonds per nm², for the two new faces together.", "The slab is bare and stoichiometric. A learned potential (PET-OMat) chose its cut and starting positions, from which r²SCAN relaxed it, with its middle held. A reconstruction may have been missed.", "The remaining notes are on the crystal's structure and ground state.", "With spin–orbit coupling a gap in r²SCAN is usually too narrow, so it needn't be nearer the real one than the gap without."], "caution": "Some of these results are doubtful; see the notes after them.", "values": {"surface_energy_J_per_m2": 0.79, "ionisation_energy_eV": 5.07, "electron_affinity_eV": 1.77, "ionisation_energy_hse06_eV": 5.53, "electron_affinity_hse06_eV": 1.51, "gap_at_face_eV": 3.1, "empty_surface_states_below_conduction_bottom_eV": 0.2, "tensile_surface_stress_averaged_over_directions_N_per_m": -0.8, "outer_atoms_move_out_from_slab_middle_A": {"Bi": 0.17}}, "structure": {"cell": {"a": 15.232, "b": 5.491, "c": 5.341}, "sites": [["Bi", "8b", 0.1654, 0.2186, 0], ["Si", "4a", 0, 0.3224, 0.4383], ["O", "4a", 0, 0.4777, 0.7037], ["O", "8b", 0.0909, 0.1742, 0.418], ["O", "8b", 0.2512, 0.4865, 0.2249]], "relaxed_in": "r²SCAN", "starting_structure": "a calculated one from the Materials Project", "slab": {"atoms": 48, "thickness_A": 15.5, "surface_cell": {"a": 5.34, "b": 8.1, "gamma": 90.0}}}, "ground_state": {"method": "r²SCAN", "program": "dft", "energy_above_hull_meV_per_atom": 11, "magnetic_order": "none"}, "notes_on_the_results": {"notes": ["The surface energy isn't converged with thickness: a thinner slab gives 0.96 J/m².", "The gap at the face isn't converged with thickness: a thinner slab's is at most 2.77 eV.", "The surface stress isn't converged with thickness: a thinner slab gives 0.4 N/m.", "The values leave out spin–orbit coupling, which takes the crystal's gap from 3.31 to 2.96 eV, and can move both band edges.", "The remaining notes are on the crystal's structure and ground state.", "Without spin–orbit coupling, a wide gap in r²SCAN of an oxide of Bi is typically within about 10% of the measured edge of absorption."]}, "run_times": {"this_property": ["The learned potential PET-OMat, first guess at the structure, which DFT may not use (16 atoms): 12 s on 4 vCPUs (AMD EPYC).", "The learned potential PET-OMat, screening and relaxations of candidate slabs, 3 runs (at most 128 atoms): from 1.7 min (1 face) to 8.9 min (14 faces) on 16 vCPUs, summing to 13 min.", "r²SCAN relaxation in a fixed cell, 6 runs (cell with vacuum): from 50 s (32 atoms, 9 k-points, 8 steps) to 7.9 min (80 atoms, 6 k-points, 13 steps) on 16 vCPUs, summing to 17 min.", "r²SCAN single point, 5 runs (cell with vacuum): from 15 s (48 atoms, 6 k-points) to 69 s (80 atoms, 8 k-points) on 16 vCPUs (AMD EPYC), summing to 2.5 min.", "r²SCAN single point, 7 runs: from 6 s (16 atoms, 4×4×4 k-mesh) to 51 s (32 atoms, 12 k-points, cell with vacuum) on 4 vCPUs (AMD EPYC), summing to 2.4 min.", "r²SCAN single point with band energies, 3 runs (cell with vacuum): from 85 s (48 atoms, 12 k-points, bands at 22 k-points) to 4.1 min (80 atoms, 8 k-points, bands at 18 k-points) on 16 vCPUs (AMD EPYC), summing to 7.1 min.", "r²SCAN single point with band energies, 2 runs (16 atoms, bands at 1 k-point): 7 s (24 k-points) and 9 s (36 k-points) on 4 vCPUs (AMD EPYC).", "HSE06 single point, 4 runs: from 29 s (16 atoms, 24 k-points) to 23 min (48 atoms, 6 k-points, cell with vacuum) on 16 vCPUs, summing to 30 min.", "Together these used 19 vCPU-hours.", "These runs were for 3 cuts of its faces together."]}}